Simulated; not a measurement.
{"title": "HF splitting its H–F bond, from starts over Hf and O, on hydroxylated monoclinic HfO₂(-111), with 2.3 terminal OH, 2.3 bridging OH and 2.3 H₂O per nm²", "sort": "an etchant's dissociation", "process": "chemical etching, by neutral molecules or atoms in a vacuum, with no ions, light or solvent", "equation": "the surface + HF(g) → F (on 1 Hf) + H (on 1 O)", "notation": "A star marks an atom that is bound to the rest of the solid, a dot a dangling bond, and (g) one molecule or atom in the gas.", "surface": "hydroxylated monoclinic HfO₂(-111), with 2.3 terminal OH, 2.3 bridging OH and 2.3 H₂O per nm².", "molecules": ["HF, hydrogen fluoride"], "series": [{"series": "A molecule parts over two of the surface's atoms (the proton's relay: none; the surface: hydroxylated monoclinic HfO₂(-111), with 2.3 terminal OH, 2.3 bridging OH and 2.3 H₂O per nm²; the atoms to which its halves are drawn: Hf and O)", "what_changes": "the etchant", "here": "HF"}, {"series": "A molecule parts over two of the surface's atoms (the etchant: HF; the proton's relay: none; the atoms to which its halves are drawn: a cation and O)", "what_changes": "the surface and its site", "here": "hydroxylated monoclinic HfO₂(-111), with 2.3 terminal OH, 2.3 bridging OH and 2.3 H₂O per nm²; Hf and O"}], "method": {"slab": "The slab was cut from the bulk crystal, with 3 trilayers, of which the lowest is held. Water was partly split on it, at places that were sought with the learned potential PET-MAD and ranked in r²SCAN+rVV10. Its back has the same ending, which is held too. For this record DFT relaxed all but the 54 held atoms of the slab's 144 (Hf₃₆H₂₄O₈₄), in a periodic cell of 11.87 by 12.09 Å at 114° (1.31 nm²) that is 25 Å high.", "dft": "Plane-wave PAW DFT, with a cutoff of 570 eV (around which the plane waves fade out), the Γ point alone, Gaussian smearing of 0.01 eV and a dipole correction. Each gas is one molecule in a box, at the same cutoff. Structures were converged on r²SCAN+rVV10's own forces, to 0.03 eV/Å unless a doubt says otherwise, by our optimiser, in which a learned potential only chooses the next point. Each energy is then a single point with a search for lower electronic states, magnetic ones included. The values in HSE06-D3(BJ), rev-vdW-DF2, RPBE and ωB97M-V are such single points on r²SCAN+rVV10's structures, and not those methods' own minima or saddles. RPBE has no dispersion term, so can put a state that dispersion binds, as it does a large adsorbed molecule, far too high.", "search": "Paths were searched with the potential PET-MAD (PET-MAD-S 1.6, learned from r²SCAN without spin), with D3(BJ) added. From 2 choices of reacting atoms it relaxed 152 poses with the bonds half made, tried to climb from 2 of them to saddles, and drove the bonds from 16 other starts, and found 16 paths, repeats included. One of the lowest paths was then tried in DFT. A lower path, or another reaction altogether, may exist. Any barrier between the gas and the path's start wasn't searched for in DFT. Beside those counts, a second search from 22 new starts, with another learned potential, offered DFT two further paths.", "zero_point_terms": "They are harmonic, from the vibrations of 12 atoms at and around the reacting bonds, with all the others held."}, "known_errors": ["This sort of step hasn't been checked against measurements. Where 17 saddles from the same search were set against experiments, mostly for small molecules on silicon and metals, r²SCAN+rVV10's energy from the gas was off by 0.38 eV on average (70% of their mean size), and too low in 16.", "In a random 44 steps with a whole barrier, a harder search from another seed moved that by a mean 0.04 eV (3%), and lowered no highest saddle by over 0.05 eV, but in two it found only a barrier 0.3 or 0.5 eV (5 or 48%) higher. Of eight with a partial or stray path, it lowered one by 1.05 eV (75% of those barriers' mean). Of 11 with no barrier, it gave a saddle in one. ", "Energies are electronic ones, extrapolated to no smearing, with no zero-point, thermal or entropy terms and no spin–orbit coupling. They hold for this slab and coverage, and the slab's size wasn't varied for this case."], "reacting_bonds": {"mechanism_searched": "The molecule's F is drawn towards Hf, but may end elsewhere. Its H is drawn towards O, but may end elsewhere.", "site_and_mechanism": "over two bonded atoms", "bonds_to_break": ["F145–H146"], "pairs_that_the_search_drew_together": ["Hf115–F145", "O121–H146"]}, "outcome": "No barrier was found along this path. DFT followed it downhill to the reacted state. It starts 0.36 eV below the reactants apart, with the gas's nearest atom 2.5 Å from one of the surface's. The gas can also stay whole, as the adsorbed complex, and the barrier from that is unknown.", "values": [{"quantity": "barrier from the path's start to its end", "definition": "No saddle was found, in r²SCAN+rVV10. The other methods didn't test that.", "eV": {"r²SCAN+rVV10": 0.0}}, {"quantity": "adsorption energy", "definition": "The energy of the adsorbed complex less that of the reactants apart. It's negative where the gas binds, before it reacts. Only places near the reacting sites were searched.", "eV": {"r²SCAN+rVV10": -0.8, "HSE06-D3(BJ)": -0.74, "rev-vdW-DF2": -0.69, "RPBE": -0.32, "ωB97M-V": -0.64}, "agreement": "The slab's 4 methods with dispersion agree on the sign, and span 0.16 eV, or 20% of r²SCAN+rVV10's value. RPBE, without dispersion, has the same sign as r²SCAN+rVV10.", "zero_point_term_to_add_eV": {"r²SCAN+rVV10": 0.04}}, {"quantity": "reaction energy", "definition": "The energy of the path's end less that of the reactants apart. It's negative where the step releases energy. The product is the minimum in which this path ends, and may not be the lowest.", "eV": {"r²SCAN+rVV10": -1.67, "HSE06-D3(BJ)": -1.54, "rev-vdW-DF2": -1.41, "RPBE": -0.94, "ωB97M-V": -1.6}, "agreement": "The slab's 4 methods with dispersion agree on the sign, and span 0.26 eV, or 16% of r²SCAN+rVV10's value. RPBE, without dispersion, has the same sign as r²SCAN+rVV10.", "zero_point_term_to_add_eV": {"r²SCAN+rVV10": 0.09}}, {"quantity": "reaction energy to the lowest product found", "definition": "The energy of the same bond's splitting, to the lowest product of a separate search over sites and conformers, which a learned potential proposed and DFT relaxed. No path to that product was calculated. This case's series take this value. Its route or site: over two bonded atoms. In it Hf115 is bonded to F145, O109, O92, O121, O95, O125 and O119; O119 is bonded to H146, Hf113, Hf104 and Hf115; F145 is bonded to Hf115; H146 is bonded to O119.", "eV": {"r²SCAN+rVV10": -1.73, "HSE06-D3(BJ)": -1.6, "rev-vdW-DF2": -1.42, "RPBE": -0.89, "ωB97M-V": -1.6}, "agreement": "The slab's 4 methods with dispersion agree on the sign, and span 0.31 eV, or 18% of r²SCAN+rVV10's value. RPBE, without dispersion, has the same sign as r²SCAN+rVV10."}], "states": {"about": "All of these are r²SCAN+rVV10's, unless a key names another method. An atom's number is its place in the cell, and a bonded neighbour is any atom within about 1.3 times the sum of the covalent radii, which at a saddle can be a mere contact. Energies count from the surface before the step, with any arriving gas far away. Stiff vibrations are the harmonic ones above 1300 cm⁻¹, of the atoms around the reacting bonds alone. A slab's gap and edges are those of the whole thin slab at its k-points, surface states and underside included, so they aren't the material's own. Where a molecule has no bound empty level, its LUMO is a state of its box. The dipole is the whole cell's, and is positive where its positive end is on top.", "in_order": [{"state": "the surface before the step", "is": "a minimum", "stiff_vibrations_per_cm": [3605], "bonded_neighbours_Å": {"Hf115": "O92 1.98, O109 2.05, O95 2.11, O119 2.15, O125 2.16, O121 2.18", "O121": "Hf100 2.07, Hf112 2.13, Hf115 2.18"}, "bader_charges_e": {"Hf115": 2.72, "O121": -1.35}, "gap_eV": {"r²SCAN+rVV10": 4.85, "HSE06-D3(BJ)": 5.89}, "band_edges_from_the_vacuum_eV": {"r²SCAN+rVV10": {"highest_filled": -6.56, "lowest_empty": -1.72}, "HSE06-D3(BJ)": {"highest_filled": -7.28, "lowest_empty": -1.39}}, "dipole_e_Å": 0.0}, {"state": "the arriving gas", "is": "a molecule of HF", "lengths_Å": {"F145–H146": 0.92}, "stiff_vibrations_per_cm": [4095], "bonded_neighbours_Å": {"F145": "H146 0.92", "H146": "F145 0.92"}, "bader_charges_e": {"F145": -0.72, "H146": 0.72}, "homo_lumo_gap_eV": {"r²SCAN+rVV10": 9.73, "HSE06-D3(BJ)": 10.74}}, {"state": "the adsorbed complex", "is": "a minimum off the path, the lowest that was found with the gas whole, which may lie at another site", "energy_eV": -0.8, "lengths_Å": {"F145–H146": 1.07, "H146–O119": 1.29, "F145–H141": 1.8}, "stiff_vibrations_per_cm": [1325, 1640, 3632], "bonded_neighbours_Å": {"O119": "Hf115 2.21, Hf104 2.24, Hf113 2.25", "H141": "O135 0.97", "F145": "H146 1.07", "H146": "F145 1.07"}, "bader_charges_e": {"O119": -1.39, "H141": 0.64, "F145": -0.79, "H146": 0.68, "sum over the atoms from the gas": -0.1}, "gap_eV": {"r²SCAN+rVV10": 4.87, "HSE06-D3(BJ)": 5.93}, "dipole_e_Å": -0.25}, {"state": "the path's start", "is": "no minimum, but the point from which DFT's free relaxation began, as the potential's search placed it", "energy_eV": -0.36, "lengths_Å": {"F145–H146": 0.93, "Hf115–F145": 3.78, "O121–H146": 2.54}}, {"state": "the path's end", "is": "a minimum", "energy_eV": -1.67, "lengths_Å": {"F145–H146": 1.74, "Hf115–F145": 2.02, "O121–H146": 0.98}, "stiff_vibrations_per_cm": [3537, 3756], "bonded_neighbours_Å": {"Hf115": "F145 2.02, O92 2.03, O109 2.05, O95 2.12, O119 2.12, O125 2.16", "O121": "H146 0.98, Hf100 2.14, Hf112 2.16", "F145": "Hf115 2.02", "H146": "O121 0.98"}, "bader_charges_e": {"Hf115": 2.77, "O121": -1.34, "F145": -0.78, "H146": 0.65, "sum over the atoms from the gas": -0.13}, "gap_eV": {"r²SCAN+rVV10": 4.86, "HSE06-D3(BJ)": 5.92}, "dipole_e_Å": -0.14, "other_bonds_since_the_reactants": "Hf115–O121 parted"}]}, "structures": {"about": "Positions in Å of the reacting groups and the atoms that hold them, with the vacuum along +z. The minima and saddles are r²SCAN+rVV10's. The slab is periodic in its plane, so two bonded atoms may be printed a cell apart.", "the path's start": "O92 -0.25 2.64 13.64; O95 -3.03 3.55 13.95; Hf100 -4.13 5.38 14.53; O109 -0.01 5.09 14.92; Hf112 -1.14 6.90 14.98; Hf115 -1.27 3.49 15.12; O119 -2.23 1.61 15.47; O121 -2.39 5.30 15.68; O125 0.39 2.64 16.20; F145 -2.32 4.21 18.68; H146 -2.30 5.00 18.20", "the path's end": "O92 -0.20 2.58 13.66; O95 -2.97 3.68 14.09; Hf100 -4.20 5.43 14.51; O109 -0.12 5.10 15.00; Hf112 -1.12 7.00 14.96; Hf115 -1.22 3.38 15.23; O119 -2.21 1.51 15.34; O121 -2.60 5.72 15.89; O125 0.52 2.51 16.17; F145 -1.85 3.63 17.13; H146 -2.42 5.21 16.70"}, "run_times": ["search for the step's paths with the learned potential PET-MAD and D3(BJ) (146 atoms): 1,325 s on 16 vCPUs (Intel Xeon).", "starts for a second search with the learned potential PET-MAD and D3(BJ) (146 atoms): 418 s on 8 vCPUs (AMD EPYC).", "searches for saddles and their ends with a learned potential, and not DFT (146 atoms): 14 s on one shared H100.", "single points on a second search's paths with the learned potential PET-MAD and D3(BJ) (146 atoms): 214 s on 4 vCPUs (AMD EPYC).", "r²SCAN+rVV10 relaxation, with the learned potential PET-MAD choosing the steps, 7 runs (144 to 146 atoms): 43 to 97 s each on 16 vCPUs (AMD EPYC, Intel Xeon).", "r²SCAN+rVV10 single point, with a search for lower electronic states, 9 runs (144 to 146 atoms): 112 to 365 s each on 16 vCPUs (AMD EPYC, Intel Xeon).", "r²SCAN+rVV10 relaxation of a molecule in the DFT code, with the learned potential PET-MAD choosing the steps (2 atoms): 11 s on 8 vCPUs (AMD EPYC).", "r²SCAN+rVV10 single point of a molecule in the DFT code, with a search for lower electronic states (2 atoms): 17 s on 8 vCPUs (AMD EPYC).", "r²SCAN+rVV10 search for saddles and their ends in the DFT code, with the learned potential PET-MAD choosing the steps (146 atoms): 183 s on 16 vCPUs (AMD EPYC).", "search for the lowest product with the learned potential PET-MAD and D3(BJ) (146 atoms): 691 s on 16 vCPUs (AMD EPYC).", "rev-vdW-DF2 single point, with a search for lower electronic states, 2 runs (144 to 146 atoms): 68 to 80 s each on 16 vCPUs (AMD EPYC, Intel Xeon).", "RPBE single point, with a search for lower electronic states, 2 runs (144 to 146 atoms): 54 to 67 s each on 16 vCPUs (AMD EPYC, Intel Xeon).", "HSE06-D3(BJ) single point, with a search for lower electronic states (146 atoms): 1,211 s on 16 vCPUs (Intel Xeon).", "ωB97M-V single point, with a search for lower electronic states (146 atoms): 2,514 s on 16 vCPUs (Intel Xeon).", "rev-vdW-DF2 single point of a molecule in the DFT code, with a search for lower electronic states (2 atoms): 9 s on 8 vCPUs (AMD EPYC).", "RPBE single point of a molecule in the DFT code, with a search for lower electronic states (2 atoms): 6 s on 8 vCPUs (AMD EPYC).", "HSE06-D3(BJ) single point of a molecule in the DFT code, with a search for lower electronic states (2 atoms): 12 s on 8 vCPUs (AMD EPYC).", "ωB97M-V single point of a molecule in the DFT code, with a search for lower electronic states (2 atoms): 30 s on 8 vCPUs (AMD EPYC).", "HSE06-D3(BJ) single point, with a search for lower electronic states (144 atoms): 24 s on one H200.", "ωB97M-V single point, with a search for lower electronic states (144 atoms): 47 s on one H200.", "rev-vdW-DF2 single points on 2 structures in the DFT code, with a search for lower electronic states (146 atoms): 191 s on 16 vCPUs (Intel Xeon).", "RPBE single points on 2 structures in the DFT code, with a search for lower electronic states (146 atoms): 168 s on 16 vCPUs (Intel Xeon).", "HSE06-D3(BJ) single points on 2 structures in the DFT code, with a search for lower electronic states (146 atoms): 43 s on one H200.", "ωB97M-V single points on 2 structures in the DFT code, with a search for lower electronic states (146 atoms): 108 s on one H200.", "r²SCAN+rVV10 force constants by finite differences in the DFT code, 3 runs (144 to 146 atoms): 564 to 970 s each on 16 vCPUs (AMD EPYC).", "r²SCAN+rVV10 force constants by finite differences in the DFT code (2 atoms): 25 s on 8 vCPUs (AMD EPYC)."]}